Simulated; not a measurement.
{"film": "amorphous In–Ga–Zn oxide (In:Ga:Zn = 2:1:1)", "defect": "one added H", "method": "Plane-wave PAW DFT in VASP 6.6.1, with the potentials In_d, Ga_d_GW, Zn, O and H, at 450 eV, in a periodic amorphous cell of about 72 metal atoms, made self-consistent at the one k-point (¼, ¼, ¼). Each run begins with a rough one in PBEsol, which in a charged cell gives a BRMIX warning, as it starts from neutral atoms. Every run is a single point at a structure that r²SCAN relaxed in our DFT code, in a cell that a learned potential had quenched. A defect's structure is a minimum from a search about one site. It needn't be the lowest there, nor its charge the stable one. The cell has one defect for about 100 O, and a uniform background cancels any charge. Its O are matched to the perfect film's by the least movement, which also names any vacant site, and a distance from the defect is from the nearest of that site and its H. r²SCAN and LAK are meta-GGAs, and HSE06 is a screened hybrid. A quadrupole coupling, as NMR sees it, is C_Q = eQV_zz/h, where V_zz is the largest principal value in size of the electric field gradient at the nucleus, with the atoms at rest and no spin. η is that tensor's asymmetry, from 0 to 1, and near 1 the sign of C_Q means little. Q is 2.85783 for ²H, −25.58 for ¹⁷O, 772 for ¹¹⁵In, 107 for ⁷¹Ga and 122 for ⁶⁷Zn, in mb (Pyykkö, Mol. Phys. 116, 1328, 2018), the last good to 8%. The cores are frozen, so their polarisation is left out. The atoms described are any H, any hydroxyl's O, the nearest metal to any H on metal and, where electrons are trapped, the nearby metal or pair of metals whose spheres gain most s electrons in r²SCAN. Beside an H, those must also match the metals that hold the electrons in our DFT code. If that leaves no O or no metal, the most changed one is added, which is that within 4 Å whose 1s level the defect moves most, up or down. In, Ga and Zn count as bonded to O within 2.65, 2.35 and 2.5 Å, and to H within 2.45, 2.2 and 2.25, and H to O within 1.3.", "film's_making": "The film is modelled by 8 cubic, periodic and stoichiometric cells of 171 atoms, with no surface and no hydrogen of their own. A learned potential cooled each from a melt, at 10 K/ps from 1,900 to 700 K, at no pressure. r²SCAN relaxed the cells to zero pressure, though a cube keeps a shear stress of about 1 GPa, and aged them: it put a vacancy (neutral, and +2) or a proton at each O, or a hydride beside each metal atom, relaxed, undid that and relaxed again, and kept any form that was over 0.04 eV lower with no O–O or metal–metal bond. A wider search can still find lower ones. A sputtered or ALD film isn't made so, and its structure may differ.", "known_errors": "Against PySCF's r²SCAN with all electrons in 11 small molecules, the gradients at In, Ga and Zn were on average 10 to 12% too small with the usual potentials, and 2 to 4% with semicore ones, which free the next s and p shells. With either they were about 4% too small at O, and 3% too large at H. In four cells of amorphous InGaZnO₄, semicore potentials raised In's by 10%, Ga's by 9% and Zn's by 4%. No value here is corrected for that. In five defects' cells with the usual potentials, a cutoff of 600 eV or four k-points moved an element's in r²SCAN by under 1% on average. No larger cell was tried, and no second code has repeated a film.", "lab_check": "Against seven measured couplings of Zn, Ga and O in crystalline oxides and hydroxides, r²SCAN's median miss was 20%, which misses our bar of 15%, LAK's 20% and HSE06's 18%. r²SCAN's were 20 to 26% too small at three Ga, 43% at the one Zn, and up to 17% too large at three O. With semicore potentials, which we tried afterwards, its median miss was 18%. We found none at In or H, or in a film.", "series": "Quadrupole couplings: added H atoms in amorphous In–Ga–Zn oxide (In:Ga:Zn = 2:1:1)", "cell": {"name": "cell 7, site 149", "atoms_with_no_defect": "In36 Ga18 Zn18 O99", "side_Å": 13.11, "film's_density_g/cm³": 6.1}, "charge": "−1", "hydrogen_is": "H on metal", "atoms_within_4_Å_of_the_defect_or_described_below,_by_their_numbers_in_this_cell,_xyz_in_Å": "H 171: 0.00 0.00 0.00; In 32: -1.04 -0.35 1.35; Zn 56: 1.51 1.44 -1.08; O 138: 0.85 -0.02 -2.21; O 78: 2.05 1.57 0.90; O 92: -0.48 -2.50 1.13; O 89: -2.66 0.85 0.69; Ga 43: 1.61 -1.64 -1.93; O 108: 2.58 -1.60 -0.34; O 120: -0.06 0.32 3.08; O 163: 0.58 3.15 -0.75; O 128: -2.50 -1.54 -1.50; O 149: 1.91 -1.29 2.46; In 14: -1.38 -3.04 -0.72; In 28: 1.58 -2.89 0.99; O 135: 0.53 -3.06 -1.57; Zn 66: -0.26 0.35 -3.66; In 33: 1.92 1.01 3.06; In 26: -3.72 0.04 -0.91; In 2: 1.03 3.46 1.29; O 85: -2.54 -1.35 2.63; O 96: -0.76 3.04 2.38", "about_this_form": ["This form came from a search for H on metal, which usually isn't the lowest at this charge: in r²SCAN a hydroxyl beside a metal–metal bond is often lower."], "nuclei": [{"nucleus": "²H of atom 171", "is": "an H on metal", "neighbours_(and_how_many_O_each_metal_has)": "In at 1.74 Å (4 O); nearest O at 2.37 and 2.73 Å", "C_Q_MHz": {"r²SCAN": 0.06, "LAK": 0.063, "HSE06": 0.061}, "η": {"r²SCAN": 0.1, "LAK": 0.1, "HSE06": 0.1}}, {"nucleus": "¹⁷O of atom 89", "is": "the most changed O within 4 Å", "neighbours_(and_how_many_O_each_metal_has)": "In at 2.09 Å (5 O), In at 2.12 Å (4 O), In at 2.18 Å (6 O), In at 2.53 Å (6 O)", "from_the_defect_Å": 2.87, "in_the_perfect_film": "In at 2.01 Å (4 O), In at 2.11 Å (5 O), In at 2.19 Å (5 O)", "moved_from_there_Å": 0.66, "in_the_perfect_film_in_r²SCAN": {"C_Q_MHz": 5.27, "η": 0.77}, "C_Q_MHz": {"r²SCAN": 3.52, "LAK": 3.23, "HSE06": 3.7}, "η": {"r²SCAN": 0.33, "LAK": 0.33, "HSE06": 0.35}}, {"nucleus": "¹¹⁵In of atom 32", "is": "the nearest metal to an H on metal", "neighbours": "O at 2.09, 2.12, 2.21 and 2.23 Å; H at 1.74 Å; nearest metal Zn at 3.28 Å", "from_the_defect_Å": 1.74, "in_the_perfect_film": "O at 2.01, 2.04, 2.10 and 2.12 Å; nearest metal Zn at 3.31 Å", "moved_from_there_Å": 0.26, "in_the_perfect_film_in_r²SCAN": {"C_Q_MHz": -260, "η": 0.87}, "C_Q_MHz": {"r²SCAN": -337, "LAK": -333, "HSE06": -357}, "η": {"r²SCAN": 0.64, "LAK": 0.64, "HSE06": 0.63}}], "other_atoms_within_4_Å": {"columns": "the atom (and its neighbours), its distance from the defect in Å, C_Q in MHz in the perfect film in r²SCAN, the same here in r²SCAN, LAK and HSE06, and η here in r²SCAN", "rows": ["Zn 56 (4 O) 2.35 -19.0 -21.4 -21.8 -22.2 0.66", "O 138 (GaZn2) 2.37 5.33 6.33 6.03 6.49 0.27", "O 78 (In3Zn) 2.73 2.95 3.23 3.10 3.31 0.56", "O 92 (In4) 2.79 -2.37 -1.98 -1.94 -2.01 0.59", "Ga 43 (4 O) 3.00 10.9 13.1 13.3 13.7 0.85", "O 108 (In2Ga) 3.05 4.65 4.50 4.18 4.73 0.34", "O 120 (In3Zn) 3.09 -3.09 -2.38 -2.28 -2.52 0.64", "O 163 (InGaZn) 3.29 5.28 5.20 4.77 5.42 0.46", "O 128 (In2Zn) 3.30 4.45 4.57 4.08 4.87 0.69", "O 149 (In3Zn) 3.37 3.38 3.29 3.03 3.50 0.28", "In 14 (5 O) 3.41 -50 -92 -92 -98 0.94", "In 28 (5 O) 3.44 175 183 181 192 0.20", "O 135 (In2Ga) 3.49 4.86 4.86 4.58 5.06 0.77", "Zn 66 (4 O) 3.69 -23.7 -23.9 -24.0 -25.3 0.49", "In 33 (6 O) 3.76 -244 -270 -268 -283 0.50", "In 26 (5 O) 3.83 88 142 139 151 0.26", "In 2 (5 O, was 6 O) 3.83 149 139 138 146 0.83", "O 85 (In2Ga, was In3Ga) 3.90 -2.52 -2.62 -2.52 -2.70 0.81", "O 96 (In3) 3.94 4.71 4.33 4.01 4.63 0.57"]}, "run_times": ["r²SCAN ground state, with core levels and field gradients, in VASP, 2 runs (171 to 172 atoms): 644 to 683 s each on 16 vCPUs (AMD EPYC, Intel Xeon).", "LAK ground state, with core levels and field gradients, in VASP (172 atoms): 701 s on 16 vCPUs (Intel Xeon).", "HSE06 ground state, with core levels and field gradients, in VASP (172 atoms): 4,107 s on 16 vCPUs (Intel Xeon)."]}